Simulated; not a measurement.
{"formula": "Cu5ZnGe", "space_group": "C2/c", "property": "Bader charges", "method": {"name": "r²SCAN, with Bader's analysis of the density", "program": "our DFT code", "known_error": "In our tests on over 100 crystals, our DFT code's and VASP's mean charges of an element differed by 0.01 e in the median, and by about 0.3 e at most, in perchlorates, where our DFT code's match a calculation with all the electrons."}, "notes": ["Sites are numbered by element in the order of the structure's list, and are given only where an element's atoms differ by 0.05 e or more.", "A Bader charge is not an oxidation state: in a salt it's usually smaller, and in an alloy it also counts how the atoms share the space.", "Our own script averages the atoms' charges, and gives any maximum of the density on a bond between two like atoms of a non-metal or metalloid to those atoms.", "Electrons between the atoms, as in an electride, count as an atom's unless the density has a maximum there."], "structure": {"cell": {"a": 6.354, "b": 6.975, "c": 8.525, "beta": 110.95}, "sites": [["Cu", "4e", 0, 0.1533, 0.25], ["Cu", "8f", 0.1062, 0.3415, 0.5363], ["Cu", "8f", 0.2045, 0.1781, 0.8408], ["Zn", "4e", 0, 0.5021, 0.25], ["Ge", "4a", 0, 0, 0]], "relaxed_in": "r²SCAN", "starting_structure": "a calculated one from the Alexandria database"}, "values": {"mean_charges_e": {"Cu": -0.04, "Zn": 0.22, "Ge": -0.03}, "charges_of_unlike_sites_e": {"Cu1": -0.08, "Cu2": -0.06, "Cu3": 0.01}, "mean_basin_volumes_Å3": {"Cu": 12.1, "Zn": 12.3, "Ge": 15.5}}, "ground_state": {"method": "r²SCAN", "program": "our DFT code", "energy_above_hull_meV_per_atom": 56, "magnetic_order": "none"}, "run_times": {"this_property": ["Our DFT code, r²SCAN single point with Bader charges (14 atoms, 576 k-points): 58 s on 16 vCPUs (Intel Xeon)."]}}